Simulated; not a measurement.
{"material": "amorphous B₅₆Al₄₄ oxide", "family": "silicate glasses and oxynitrides", "design": {"base": "B", "second": "Al", "second_percent": 44, "third": null, "third_percent": 0, "fourth": null, "fourth_percent": 0, "nitrogen": 0}, "nominal_atomic_percent": {"Al": 17.6, "B": 22.4, "O": 60.0}, "method": "The learned potential PET-MAD-S 1.6 cooled 6 melts of about 100 atoms (starting temperature 3300 to 3600 K) at 92 to 98 K/ps, with its pressure corrected to DFT's, to 45% of their starting temperature, and then to 300 K in a few ps. r²SCAN+rVV10 then relaxed each glass's atoms and volume at 0 K. Springs kept the hot anions from pairing. So fast a quench leaves more disorder than a real glass has, and the composition may really crystallise or unmix. VASP then calculated the cells in r²SCAN+rVV10 at one k-point, without spin. A cell counts as relaxed if no force is over 0.15 eV/Å. A learned potential proposes how the ions follow a strain or a field, and directions in which it slides are pinned. That can leave one cell's modulus a fifth too high. The moduli are Voigt's averages, an upper bound. Neighbours are counted within 1.32 times the cation's usual distance to its three nearest anions, and their means are over the cations. The mean bond length averages each kind of bond's median. The formation energy is from the elements' crystals and molecules, whose runs had their own cutoff and k-meshes, with no correction. The electrons' responses are plain r²SCAN's. The spectrum is of independent electrons on a finer mesh, with the empty bands raised by HSE06's shift. Tauc's line is fitted where α is 30,000 to 200,000 per cm, and no gap is given where it ends well below the cells' lowest transitions. The index is at 633 nm, from ε∞ in a finite field, with that spectrum's dispersion.", "check_against_measurements": {"summary": "Against measurements on dense films and bulk glasses of oxides and oxynitrides, this method's mean error, and its root-mean-square error in a change, were: density 1% low and 5% (45 cases); Young's modulus 18% low and 21% (29 cases); index 1% high and 3% (34 cases); dielectric constant κ 3% low and 37% (76 cases); Tauc gap 13% low and 23% (31 cases, and 1 with no value). Over amorphous materials of all sorts, they were 1% high and 2% for 50 bond lengths, and 1% high and 13% for 53 coordination numbers. No formation energy or thermal conductivity was compared.", "properties": {"density": {"bar": "met", "least_change_taken_as_resolved": "12%"}, "Young's modulus": {"bar": "missed, with an error in a change of 21% (23% among films), against a bar of 11% and 64% for predicting no change", "least_change_taken_as_resolved": "26%"}, "refractive index": {"bar": "missed, with an error in a change of 4.1% among films, against a bar of 3.5% and 19% for predicting no change", "least_change_taken_as_resolved": "7%"}, "dielectric constant κ": {"bar": "missed, with an error in a change of 37% (45% among films), against a bar of 15% and 90% for predicting no change", "least_change_taken_as_resolved": "57%"}, "Tauc gap": {"bar": "missed, with an error in a change of 23%, against a bar of 9% and 39% for predicting no change", "least_change_taken_as_resolved": "26%"}, "mean bond length": {"bar": "missed, with an error in a change of 2.7% among films, against a bar of 2% and 22% for predicting no change", "least_change_taken_as_resolved": "4%"}, "mean coordination number": {"bar": "missed, with an error in a change of 13% (15% among films), against a bar of 10% and 69% for predicting no change", "least_change_taken_as_resolved": "17%"}}}, "density_g_per_cm3": {"mean": 2.421, "standard_error": 0.036, "cells": 6}, "youngs_modulus_gpa": {"mean": 77.674, "standard_error": 3.45, "cells": 6}, "refractive_index": {"mean": 1.569, "standard_error": 0.005, "cells": 4}, "static_dielectric_constant": {"mean": 5.604, "standard_error": 0.087, "cells": 4}, "tauc_gap_ev": {"mean": 6.814, "standard_error": 0.08, "cells": 4}, "mean_coordination": {"mean": 3.688, "standard_error": 0.027, "cells": 6}, "mean_bond_length_angstrom": {"mean": 1.599, "standard_error": 0.006, "cells": 6}, "formation_energy_ev_per_atom": {"mean": -2.802, "standard_error": 0.005, "cells": 6}, "reuss_lower_bound_on_youngs_modulus_gpa": 67.405, "neighbours": {"Al": {"O": {"number": 4.425, "median_distance_angstrom": 1.794}}, "B": {"O": {"number": 3.104, "median_distance_angstrom": 1.379}}, "O": {"Al": {"number": 1.303, "median_distance_angstrom": 1.794}, "B": {"number": 1.156, "median_distance_angstrom": 1.379}}}, "spectrum": {"note": "Near and below the gap it includes the defect states that so fast a quench leaves.", "photon_energy_ev": [5.8, 6.3, 6.8, 7.3, 7.8, 8.3, 8.8, 9.3, 9.8], "epsilon_2": [0.0, 0.006, 0.024, 0.084, 0.208, 0.396, 0.728, 1.182, 1.701]}, "notes_on_the_results": {"remarks": ["HSE06's highest filled and lowest empty levels at Γ, which may be a defect's, lie 5.94, 6.32, 6.23, 6.20 eV apart in the cells. It puts the six levels on each side of the gap 1.16 eV further apart, on average, than r²SCAN does.", "Tauc's line is fitted to the cells' mean r²SCAN spectrum of independent electrons, raised by that much, where α is 30,000 to 200,000 cm⁻¹. α first reaches 10,000 cm⁻¹ at 7.00 eV and 100,000 cm⁻¹ at 8.45 eV.", "The cells' own indices are 1.569, 1.554, 1.575, 1.577, and those cells' mean density is 2.468 g/cm³."]}, "run_times": ["melt and quench on the learned potential PET-MAD-S 1.6 (with VASP's single points, to correct its pressure), 6 runs (100 atoms): 2,994 to 9,668 s each on 4 vCPUs (AMD EPYC, Intel Xeon).", "r²SCAN+rVV10 relaxation in VASP, 6 runs (100 atoms): 191 to 781 s each on 16 vCPUs (AMD EPYC, Intel Xeon).", "r²SCAN response to a field in VASP, 4 runs (100 atoms): 663 to 998 s each on 16 vCPUs (AMD EPYC, Intel Xeon).", "r²SCAN+rVV10 force constants in VASP, 4 runs (100 atoms): 390 to 548 s each on 16 vCPUs (AMD EPYC, Intel Xeon).", "r²SCAN+rVV10 elastic constants in VASP, 6 runs (100 atoms): 517 to 1,057 s each on 16 vCPUs (AMD EPYC, Intel Xeon).", "HSE06 levels in VASP, 4 runs (100 atoms): 92 to 132 s each on 16 vCPUs (AMD EPYC, Intel Xeon).", "r²SCAN optical spectrum in VASP, 4 runs (100 atoms): 354 to 891 s each on 16 vCPUs (AMD EPYC, Intel Xeon)."]}